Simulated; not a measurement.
{"formula": "MnS", "space_group": "F-43m", "property": "the electronic and static permittivities, Born charges and optical vibrations at Γ", "method": {"name": "the dielectric response, starting from the crystal as relaxed in BLYP", "program": "our DFT code", "run_in": "BLYP", "as_run": ["Our DFT code calculated the response to a field and the vibrations at Γ by perturbation theory in BLYP, for the relaxed crystal, in its magnetic order and averaged over that order's domains."], "by_quantity": ["birefringence: BLYP, of the electrons alone, at long wavelengths; in size", "refractive index: BLYP, of the electrons alone, at long wavelengths"], "in_general": "Perturbation theory gives the electronic permittivity and, except in most magnets, the Born charges. Where it can't take the ground state's functional, another stands in. Harmonic vibrations give the ions' part. Against measurements, r²SCAN's electronic permittivity was typically 5% off (HSE06's 2%), at worst 31% high or 66% low, and the top frequency 3%. Across 120 crystals, r²SCAN's static permittivity was typically 4% off below 20, and 21% above. Our DFT code gives the electrons' response and force constants. A repeat uses VASP. Our own scripts take slopes where runs give only forces or Berry phases, impose symmetry and sum rules, find the modes, and apply Gonze and Lee's formulas.", "caveats": ["In our tests r²SCAN's ε∞ was 7% above measurement in GaAs, but 29% in Cu₂O, whose band edge has d states."]}, "notes": ["Our DFT code calculated the response to a field and the vibrations at Γ by perturbation theory in BLYP, for the relaxed crystal, in its magnetic order and averaged over that order's domains."], "caution": "Some of these results are doubtful; see the notes after them.", "structure": {"cell": {"a": 5.582}, "sites": [["Mn", "4a", 0, 0, 0], ["S", "4c", 0.25, 0.25, 0.25]], "relaxed_in": "BLYP", "starting_structure": "a measured one from the Crystallography Open Database"}, "values": {"electronic_permittivity": 8.8, "static_permittivity": 11.8, "refractive_index": 2.967, "birefringence": 0, "lowest_optical_vibration_at_Γ_in_cm⁻¹": 262, "highest_vibration_at_Γ_without_the_longitudinal_shift_in_cm⁻¹": 262, "highest_vibration_at_Γ_with_the_longitudinal_shift_in_cm⁻¹": 304}, "notes_on_the_results": {"notes": ["Electronic permittivity ε∞, with the ions held: 8.80. Well below the gap and above the vibrations, the mean gives a refractive index of 2.967. In BLYP, whose gaps are usually too narrow, the least direct gap is only 1.35 eV, so the index and the figures that follow from it may be too large. In our tests r²SCAN's ε∞ was 7% above measurement in GaAs, but 29% in Cu₂O, whose band edge has d states.", "Born charges in e, as means over directions: Mn +1.93, S −1.93.", "Static permittivity, with the ions free and the cell held: 11.8. The ions' part comes from the vibration at 262 cm⁻¹, whose kinetic energy is 63% S and 37% Mn.", "Optical vibrations at Γ, without the longitudinal shift, in cm⁻¹: 262* (×3). Those marked * are infrared-active. With the field that a long polar wave brings, the highest frequency in any direction is 304 cm⁻¹."], "on_the_method": {"caveats": ["In BLYP, whose gaps are usually too narrow, the least direct gap is only 1.35 eV, so the index and the figures that follow from it may be too large."]}}, "run_times": {"this_calculation": ["Our DFT code, BLYP DFPT Γ-point phonons, permittivity and Born charges with their ground state (8 atoms, 147 k-points, 256-point k-mesh for the field's response in a reduced basis, spin-polarised): 2.8 min on 16 vCPUs (Intel Xeon)."]}}